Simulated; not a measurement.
{"material": "amorphous SiO₂/largely crystalline HfO₂ with an oxide layer of 50% Nd and 50% P", "family": "dipole layers between amorphous silica and largely crystalline hafnia", "design": {"dopant": "Nd", "codopant": "P", "share": 50}, "added_cations_1e14_per_cm2": {"Nd": 3.63, "P": 3.63}, "method": "Learned potentials made this structure. NEP89 quenched the two films, and PET-MAD relaxed them, and then, with every mass set to 25 u, melted the middle of the stack at 5000 K, held it at 3200 K for 4.5 ps, cooled it to 1400 K in 9 ps and then to 100 K, and relaxed it. r²SCAN in our DFT code at 500 eV (PAW, Γ point, dipole correction) then relaxed it for up to 12 steps, towards 0.12 eV/Å. Atoms tagged 0 stayed where the potentials put them, and those tagged 2 moved as one body. The undoped stacks' and crystalline oxides' values were calculated beforehand in our DFT code, with the same PAW files. A threshold shift is the vacuum step of a blank, which is the same stack with a layer of HfO₂, less this stack's. The learned potential is poor for open 4f shells, so it melted La in place of Nd, and only the DFT relaxation tells the two apart. There Nd is trivalent, with its 4f electrons held in the core, so their levels are left out of the gap. In trials with P alone, no chain of bonds joined the silica to the hafnia in 3 of 16 cells. The shift of such a cell is that of two separate faces with the oxide between them, and not of a bonded gate stack.", "check_against_measurements": "This method missed its check: for six elements, differences between mean shifts were 0.32 V off, where 0.25 was allowed and predicting no change gives 0.44. That supports a large change's direction, and not its size. The other quantities are unchecked. No measured shift was compared for Nd. No measured shift was compared for P.", "limits": "There is no silicon channel, gate metal or fixed charge, and the layer was put at the interface by hand. The potentials have no explicit long-range electrostatics. PET-MAD's energies favour large dipoles more than r²SCAN's do, so it probably exaggerates differences between layers. The slab's free faces can set its gap. The melt's height is fixed by an assumed volume for each oxide, which the added thickness mostly repeats.", "note": "This is one small glass. Its step scatters from glass to glass by 0.6 to 1.2 V, depending on the layer, so only the mean of many is a prediction. A state's shares are as our DFT code divides it among the atoms, and another division would give other shares.", "caution": "Some of these results are doubtful; see the notes after them.", "zero_of_the_shifts": "The blank only adds HfO₂ to HfO₂, which should shift nothing, yet its vacuum step lies 0.26 ± 0.05 V from that of the stack with no layer, for an unknown cause. So the zero of these shifts is unsure by about that much, and those from the blank were mostly more negative than the measured ones.", "threshold_shift_of_all_cells_V": {"mean": -0.519, "standard_error": 0.081, "cells": 128, "mean_from_the_stack_with_no_layer": -0.254}, "r2SCAN": {"vacuum_step_hafnia_less_silica_eV": -1.811, "slab_gap_eV": 4.071, "highest_filled_state_shares": {"Si": 0.02, "O": 0.95, "Hf": 0.02, "Nd": 0.01, "P": 0.0}, "lowest_empty_state_shares": {"Si": 0.0, "O": 0.4, "Hf": 0.6, "Nd": 0.0, "P": 0.0}, "threshold_shift_V": 0.439, "largest_force_left_eV_per_angstrom": 0.094, "dopants": {"Nd": {"effective_coordination_number": 4.4, "oxygen_bond_angstrom": 2.339, "share_of_its_oxygens_on_Si": 0.17, "share_of_its_oxygens_on_Hf": 0.78}, "P": {"effective_coordination_number": 3.94, "oxygen_bond_angstrom": 1.543, "share_of_its_oxygens_on_Si": 0.12, "share_of_its_oxygens_on_Hf": 0.69}}, "Si_O_Si_bridges": 46, "oxygens_on_one_Si": 5, "O_O_bonds": 0}, "structure_from_the_learned_potentials": {"cell_angstrom": [10.5, 10.5, 30.0], "elements": "Si Si Si O Si O Si O O O O Si Si Si Si O O Si O Si Si O O Si O Si O O Si O O Si O Si O Si Si O Si Si Si O O O O O O O O Si O O O O Si O O O O O O O O O O O O O O O O O O Hf Hf O O O O O O O O O Hf O O O O O O O O Hf O O O Hf O Hf O O Hf O Hf Hf Hf O O O Hf O O Hf Hf O O Hf O O Hf Hf O O O Hf Hf O O Hf Hf O Hf O O O O Hf Hf O O Hf O O O O O O O Nd Nd O O O O O O P Nd P P O P O Nd O O O", "tags": "101111000111011101011101101001101000010001110000010101001001000001010111211112112111222122212111221211221122222222112222112121111211212112121221111111111111111111111111", "positions_angstrom": [[3.078, 7.389, 11.393], [4.583, 10.281, 6.238], [5.887, 6.308, 11.242], [0.61, 0.122, 11.388], [8.413, 8.029, 11.895], [8.467, 3.752, 10.194], [7.96, 3.932, 8.624], [3.571, 0.845, 5.48], [2.392, 4.998, 7.742], [2.653, 2.599, 12.916], [5.822, 6.908, 9.727], [8.186, 5.45, 13.218], [2.43, 1.911, 5.997], [4.257, 2.16, 13.184], [4.606, 3.334, 10.461], [2.747, 0.63, 9.827], [4.439, 0.126, 7.841], [1.946, 3.417, 11.698], [9.932, 1.533, 7.496], [9.404, 3.234, 11.421], [9.486, 0.357, 11.367], [4.487, 6.835, 12.013], [4.771, 2.489, 9.019], [1.778, 9.963, 10.432], [5.38, 4.714, 10.656], [3.667, 1.329, 8.643], [2.953, 6.604, 9.978], [2.744, 3.464, 5.569], [8.448, 7.494, 6.795], [8.798, 6.961, 13.108], [4.195, 0.663, 13.752], [3.612, 7.319, 6.525], [0.59, 5.776, 14.389], [7.721, 10.218, 6.056], [0.664, 5.128, 5.876], [2.115, 6.365, 8.574], [6.062, 6.389, 8.264], [9.045, 1.771, 12.074], [2.249, 4.91, 6.117], [8.604, 1.15, 8.35], [9.87, 1.815, 5.893], [2.982, 3.577, 10.49], [0.867, 9.019, 9.442], [9.214, 4.334, 12.605], [9.361, 3.34, 5.555], [0.924, 1.578, 5.428], [7.606, 2.42, 8.165], [9.434, 7.773, 8.073], [8.337, 8.736, 5.754], [10.331, 7.752, 9.369], [4.711, 6.505, 7.403], [4.936, 2.312, 11.697], [7.852, 10.403, 7.669], [9.415, 7.651, 10.679], [9.651, 4.77, 6.299], [9.295, 4.494, 7.871], [0.628, 6.36, 9.188], [6.132, 10.405, 5.711], [3.072, 6.178, 5.469], [7.958, 4.888, 14.735], [4.128, 8.732, 5.939], [7.008, 7.414, 7.489], [8.808, 6.131, 5.964], [6.715, 4.896, 8.253], [2.352, 7.602, 7.535], [8.739, 9.63, 12.171], [8.712, 0.802, 5.313], [2.84, 8.971, 11.174], [2.51, 1.845, 7.624], [9.0, 0.621, 9.831], [6.691, 5.467, 12.548], [0.489, 3.046, 11.085], [8.588, 1.749, 24.613], [3.043, 6.993, 20.601], [8.282, 0.151, 20.475], [5.048, 8.448, 14.499], [9.688, 1.801, 20.997], [8.558, 3.5, 22.659], [1.61, 3.634, 18.968], [5.125, 3.051, 14.245], [0.903, 8.735, 24.687], [4.896, 9.912, 19.222], [10.098, 5.795, 17.236], [1.905, 5.209, 20.858], [4.712, 5.237, 23.143], [8.591, 8.741, 24.623], [8.555, 10.488, 22.667], [4.479, 1.531, 20.924], [5.832, 3.49, 22.847], [3.342, 1.742, 24.625], [8.561, 6.999, 22.658], [1.959, 1.612, 20.519], [0.588, 6.993, 22.858], [3.066, 3.493, 20.538], [4.475, 3.376, 19.187], [7.28, 5.29, 20.235], [3.344, 8.732, 24.613], [7.302, 6.99, 24.24], [9.744, 5.187, 21.02], [9.968, 5.245, 23.145], [2.74, 10.165, 16.178], [1.839, 8.84, 20.814], [7.296, 3.495, 24.239], [3.309, 6.971, 22.665], [7.927, 7.342, 20.636], [3.278, 10.299, 20.6], [9.968, 8.74, 23.156], [3.302, 10.494, 22.669], [3.303, 3.481, 22.66], [3.342, 5.228, 24.619], [9.968, 1.743, 23.152], [0.901, 1.743, 24.682], [0.898, 5.243, 24.677], [7.299, 10.492, 24.247], [5.58, 1.58, 19.055], [1.425, 6.971, 19.145], [0.58, 3.493, 22.861], [2.053, 10.488, 24.257], [6.152, 8.738, 24.671], [0.581, 10.49, 22.873], [8.331, 3.606, 20.593], [6.524, 3.023, 15.765], [6.147, 5.241, 24.669], [6.22, 0.84, 15.792], [8.588, 5.249, 24.61], [0.452, 5.223, 19.424], [4.656, 10.092, 15.34], [9.23, 7.167, 18.998], [7.264, 0.253, 18.628], [2.051, 6.984, 24.25], [0.456, 8.765, 19.356], [4.306, 8.608, 21.156], [4.711, 1.742, 23.149], [9.65, 8.716, 20.936], [6.149, 1.748, 24.672], [9.87, 0.094, 19.027], [4.384, 5.382, 20.898], [4.72, 8.736, 23.147], [0.432, 1.905, 19.284], [5.827, 10.492, 22.863], [8.499, 2.36, 15.842], [2.052, 3.489, 24.248], [5.834, 6.987, 22.849], [3.774, 1.246, 17.774], [6.493, 2.824, 17.766], [4.065, 7.515, 18.736], [3.065, 5.575, 14.314], [6.874, 7.717, 11.637], [5.736, 4.854, 16.294], [8.143, 10.497, 16.682], [5.624, 5.226, 18.554], [7.119, 1.962, 20.468], [1.615, 4.866, 12.336], [1.992, 7.164, 12.66], [8.158, 7.44, 16.625], [1.239, 1.419, 17.305], [9.576, 3.487, 18.973], [2.484, 0.506, 17.423], [9.957, 4.052, 15.583], [1.817, 5.853, 13.514], [9.413, 7.199, 17.388], [5.458, 8.888, 17.078], [5.241, 8.53, 18.541], [2.129, 10.072, 18.654], [5.272, 6.272, 14.519], [7.165, 9.079, 20.955], [6.441, 7.679, 19.037], [10.368, 8.41, 17.274]]}, "structure_after_r2SCAN": {"cell_angstrom": [10.5, 10.5, 30.0], "elements": "Si Si Si O Si O Si O O O O Si Si Si Si O O Si O Si Si O O Si O Si O O Si O O Si O Si O Si Si O Si Si Si O O O O O O O O Si O O O O Si O O O O O O O O O O O O O O O O O O Hf Hf O O O O O O O O O Hf O O O O O O O O Hf O O O Hf O Hf O O Hf O Hf Hf Hf O O O Hf O O Hf Hf O O Hf O O Hf Hf O O O Hf Hf O O Hf Hf O Hf O O O O Hf Hf O O Hf O O O O O O O Nd Nd O O O O O O P Nd P P O P O Nd O O O", "tags": "101111000111011101011101101001101000010001110000010101001001000001010111211112112111222122212111221211221122222222112222112121111211212112121221111111111111111111111111", "positions_angstrom": [[3.014, 7.449, 11.389], [4.583, 10.281, 6.238], [5.846, 6.385, 11.211], [0.613, 0.2, 11.396], [8.374, 8.081, 11.874], [8.419, 3.788, 10.201], [7.96, 3.932, 8.624], [3.571, 0.845, 5.48], [2.392, 4.998, 7.742], [2.617, 2.769, 12.84], [5.891, 6.999, 9.709], [8.12, 5.524, 13.2], [2.43, 1.911, 5.997], [4.219, 2.402, 13.107], [4.563, 3.438, 10.386], [2.732, 0.657, 9.82], [4.439, 0.126, 7.841], [1.9, 3.557, 11.624], [9.932, 1.533, 7.496], [9.358, 3.297, 11.432], [9.489, 0.414, 11.356], [4.446, 6.919, 11.983], [4.771, 2.489, 9.019], [1.752, 10.01, 10.434], [5.311, 4.835, 10.569], [3.667, 1.329, 8.643], [2.938, 6.649, 9.978], [2.744, 3.464, 5.569], [8.448, 7.494, 6.795], [8.762, 7.024, 13.098], [4.149, 0.898, 13.615], [3.612, 7.319, 6.525], [0.621, 5.754, 14.444], [7.721, 10.218, 6.056], [0.664, 5.128, 5.876], [2.115, 6.365, 8.574], [6.062, 6.389, 8.264], [9.035, 1.819, 12.066], [2.249, 4.91, 6.117], [8.604, 1.15, 8.35], [9.87, 1.815, 5.893], [2.934, 3.681, 10.405], [0.825, 9.04, 9.479], [9.122, 4.387, 12.612], [9.361, 3.34, 5.555], [0.924, 1.578, 5.428], [7.606, 2.42, 8.165], [9.434, 7.773, 8.073], [8.337, 8.736, 5.754], [10.311, 7.757, 9.38], [4.711, 6.505, 7.403], [4.937, 2.492, 11.65], [7.852, 10.403, 7.669], [9.335, 7.63, 10.65], [9.651, 4.77, 6.299], [9.295, 4.494, 7.871], [0.628, 6.373, 9.199], [6.132, 10.405, 5.711], [3.072, 6.178, 5.469], [7.847, 5.057, 14.739], [4.128, 8.732, 5.939], [7.008, 7.414, 7.489], [8.808, 6.131, 5.964], [6.715, 4.896, 8.253], [2.352, 7.602, 7.535], [8.746, 9.666, 12.111], [8.712, 0.802, 5.313], [2.816, 9.028, 11.172], [2.51, 1.845, 7.624], [9.006, 0.65, 9.825], [6.636, 5.543, 12.506], [0.436, 3.16, 11.058], [7.941, 2.359, 24.448], [2.438, 7.582, 20.442], [7.687, 0.704, 20.34], [4.71, 8.778, 14.513], [9.101, 2.405, 20.809], [7.91, 4.11, 22.494], [1.019, 4.248, 18.764], [5.02, 3.347, 14.165], [0.256, 9.345, 24.522], [4.307, 10.462, 19.088], [9.555, 6.4, 17.064], [1.272, 5.791, 20.708], [4.065, 5.848, 22.978], [7.944, 9.352, 24.458], [7.908, 11.099, 22.502], [3.854, 2.155, 20.767], [5.185, 4.101, 22.682], [2.695, 2.352, 24.46], [7.913, 7.61, 22.493], [1.352, 2.219, 20.336], [-0.06, 7.604, 22.693], [2.484, 4.1, 20.352], [3.913, 4.002, 19.031], [6.671, 5.827, 20.011], [2.696, 9.343, 24.448], [6.654, 7.601, 24.074], [9.091, 5.813, 20.85], [9.32, 5.856, 22.98], [2.349, 10.828, 16.02], [1.224, 9.475, 20.639], [6.649, 4.105, 24.074], [2.661, 7.581, 22.5], [7.341, 7.901, 20.465], [2.671, 10.916, 20.418], [9.321, 9.351, 22.991], [2.655, 11.104, 22.504], [2.656, 4.092, 22.494], [2.694, 5.839, 24.454], [9.321, 2.353, 22.986], [0.254, 2.354, 24.517], [0.251, 5.854, 24.512], [6.652, 11.103, 24.082], [5.041, 2.164, 18.933], [0.824, 7.571, 19.001], [-0.067, 4.103, 22.696], [1.405, 11.099, 24.092], [5.505, 9.349, 24.506], [-0.066, 11.101, 22.708], [7.716, 4.166, 20.397], [6.278, 3.454, 15.762], [5.5, 5.852, 24.504], [5.822, 1.288, 15.866], [7.941, 5.86, 24.445], [-0.148, 5.831, 19.292], [4.326, 10.458, 15.297], [8.634, 7.796, 18.781], [6.679, 0.798, 18.584], [1.404, 7.595, 24.085], [-0.126, 9.368, 19.181], [3.672, 9.208, 20.998], [4.064, 2.353, 22.984], [9.048, 9.318, 20.753], [5.502, 2.358, 24.507], [9.287, 0.687, 18.818], [3.751, 5.979, 20.748], [4.072, 9.347, 22.982], [-0.152, 2.496, 19.106], [5.18, 11.102, 22.698], [8.211, 2.679, 16.012], [1.405, 4.099, 24.083], [5.186, 7.598, 22.684], [3.2, 1.878, 17.761], [6.06, 3.437, 17.786], [3.468, 8.059, 18.612], [3.108, 5.728, 14.25], [6.808, 7.814, 11.701], [5.516, 5.348, 16.167], [7.789, 10.971, 16.703], [5.073, 5.779, 18.359], [6.518, 2.526, 20.409], [1.583, 4.996, 12.291], [1.925, 7.259, 12.667], [7.619, 8.05, 16.392], [0.723, 2.041, 17.099], [9.012, 4.096, 18.778], [1.973, 1.123, 17.262], [9.751, 4.386, 15.843], [1.808, 5.922, 13.515], [8.857, 7.792, 17.181], [4.957, 9.364, 17.029], [4.66, 9.061, 18.471], [1.538, 10.665, 18.45], [5.228, 6.669, 14.342], [6.58, 9.625, 20.84], [5.827, 8.172, 18.983], [9.801, 9.018, 17.076]]}, "notes_on_the_results": {"known_limit": "Where our DFT code holds a lanthanide's 4f shell in the core, it uses pslibrary's PAW files with an added f projector. That projector was set by agreement with VASP, so a repeat in VASP isn't wholly independent. "}, "run_times": ["melt and quench of 2 cells with the learned potential PET-MAD, 64 runs (168 atoms): 2,090 to 5,038 s each on 4 vCPUs (AMD EPYC, Intel Xeon).", "r²SCAN relaxation in our DFT code, 128 runs (168 atoms): 156 to 801 s each on 16 vCPUs (AMD EPYC, Intel Xeon).", "HSE06 single point in our DFT code, 4 runs (168 atoms): 459 to 855 s each on 16 vCPUs (AMD EPYC, Intel Xeon)."]}